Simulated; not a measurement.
{"formula": "CrBrCl2", "space_group": "C2/m", "property": "relaxed structure and formation energy", "method": {"name": "r²SCAN+U+rVV10 (U = 1 eV on Cr)", "program": "dft", "known_error": "On oxides and halides with a U in our tests, it missed measured formation enthalpies by 0.03 eV per atom and volumes by 2% on average. Its competing phases and elements may have used any of our builds. Put on one zero, their energies agreed within 0.13 meV per atom in nine of ten, but about one magnetic run in fifty ended in another state."}, "notes": ["A learned potential took the relaxation's first steps, and DFT finished it. No distortion of lower symmetry was looked for, except any that an order of spins or orbitals brings, so the crystal may be unstable against one.", "The hull is built from a list of measured and predicted phases of these elements, in the same method. Most of those were relaxed by a learned potential and then loosely by DFT, which in a few left the potential's cell as it was.", "The energies of the metals with a U, and of O₂, F₂ and Cl₂, each have a shift that is fitted to measured formation enthalpies.", "The formation energy is relative to Cr's fitted energy, solid Br₂ and Cl₂'s fitted energy.", "Our list of phases has no other structure of this formula, so none was compared.", "In our tests on five chlorides and bromides, the gap in r²SCAN with a U was up to 1.5 eV too narrow.", "r²SCAN+U+rVV10 can choose the wrong magnetic order, or give one to a crystal that really has none."], "caution": "Some of these results are doubtful; see the notes after them.", "structure": {"cell": {"a": 6.014, "b": 10.738, "c": 6.15, "beta": 107.13}, "sites": [["Cr", "4g", 0, 0.1697, 0], ["Br", "4i", 0.227, 0, 0.2457], ["Cl", "8j", 0.2467, 0.3209, 0.227]], "relaxed_in": "r²SCAN+U+rVV10 (U = 1 eV on Cr)", "before_relaxation": {"source": "a calculated one, made by putting other elements into a structure from the Materials Project or the Crystallography Open Database and relaxing it with the learned potential PET-OMat", "space_group": "C2/m", "cell": {"a": 6.063, "b": 11.007, "c": 6.669, "beta": 106.84}, "sites": [["Cr", "4g", 0, 0.1691, 0], ["Br", "4i", 0.2186, 0, 0.2256], ["Cl", "8j", 0.2464, 0.3168, 0.2083]]}}, "values": {"formation_energy_eV_per_atom": -1.283, "energy_above_hull_meV_per_atom": 1, "band_gap_eV": 2.19, "gap_is_direct": false, "least_direct_gap_eV": 2.34, "density_g_per_cm3": 3.55, "volume_Å3_per_atom": 23.72, "magnetic_order": "ferromagnetic", "kind_of_order_is_decided_in_this_method": false, "net_moment_μB_per_formula_unit": 3.0, "dimensions_of_bonding": 2, "is_polar": false, "nearest_neighbours_Å": {"Cr–Cl": 2.35, "Cr–Br": 2.5}, "neighbours": {"Cr": "4 Cl (2 at 2.35 and 2 at 2.36 Å) and 2 Br at 2.50 Å [CrCl₄Br₂ octahedron, angles 85 to 93°]", "Br": "2 Cr at 2.50 Å (94° apart)", "Cl": "2 Cr at 2.35 and 2.36 Å (95° apart)"}, "shortest_distances_of_other_pairs_Å": {"Cr–Cr": 3.47}, "lowest_mixture_of_other_formulas": [{"formula": "CrCl3", "space_group": "R-3", "share_of_atoms": 0.667, "formation_energy_eV_per_atom": -1.428, "structure_is_from": "the Materials Project"}, {"formula": "CrBr3", "space_group": "R-3", "share_of_atoms": 0.333, "formation_energy_eV_per_atom": -0.996, "structure_is_from": "the Materials Project"}], "energy_above_that_mixture_meV_per_atom": 1}, "notes_on_the_results": {"notes": ["Through its 2 Br and 4 Cl, Cr shares edges with 3 Cr.", "The strongest bonds, judged by their lengths, form layers, and the shortest contact between those is Cl–Cl at 3.68 Å.", "The relaxed crystal is itself among the listed phases, one from OQMD.", "The magnetic order is undecided, since the lowest states are too close to rank with confidence.", "The gap depends on the order: in r²SCAN+U+rVV10 and on the same k-points, another state, with opposed spins and no net moment, has a gap that is 0.29 eV wider.", "Occupations of the d shells' natural orbitals, out of 1 for each spin, with U = 1 eV on Cr: Cr, majority 0.99 × 3, 0.41, 0.38 and minority 0.26, 0.25, 0.08 × 2, 0.07.", "The band gap is indirect, from the zone-boundary point k = (0, 1, 0) to a point near k = (0.19, 1, 0.34). Both edges of the gap belong to the majority spin. The least direct gap within one spin lies at the zone-boundary point k = (0, 1, 0). Here k is in the reciprocal axes of the conventional cell."]}, "run_times": {"relaxation_and_ground_state": ["r²SCAN+U+rVV10 single point, 16 runs: from 7 s (8 atoms, 36 k-points, light settings) to 16 s (8 atoms, 100 k-points, spin-polarised, light settings) on 4 vCPUs (AMD EPYC), summing to 2.5 min.", "r²SCAN+U+rVV10 single point, 8 runs (spin-polarised, light settings): from 5 s (16 atoms, 18 k-points) to 12 s (32 atoms, 10 k-points) on 16 vCPUs, summing to 58 s.", "r²SCAN+U+rVV10 relaxation, 4 runs (spin-polarised): from 5 s (8 atoms, 60 k-points, 2 steps) to 16 s (16 atoms, 96 k-points, 2 steps) on 16 vCPUs, summing to 45 s.", "r²SCAN+U+rVV10 single point with band energies, 2 runs (8 atoms, 192 k-points, spin-polarised): 9 s (bands at 16 k-points) and 15 s (bands at 95 k-points) on 16 vCPUs (AMD EPYC).", "Together these used 44 vCPU-minutes."]}}